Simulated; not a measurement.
{"formula": "Au7GaSn2Sb2", "space_group": "I4/mmm", "property": "electric field gradients and quadrupole couplings", "method": {"name": "r²SCAN", "program": "dft", "known_error": "These runs use's own PAW data, which differ from the ground state's."}, "notes": ["The gradients are for atoms at rest. Vzz is the tensor's principal value of largest size. A coupling is the size of eQVzz/h, for the isotope's tabulated quadrupole moment Q (Stone, IAEA, INDC(NDS)-0833, 2021). A site's number counts its element's sites in the structure's order.", "Spin–orbit coupling is left out, which can move the gradients at and beside Au, Sn and Sb. In our tests it moved some heavy elements' by next to nothing, and Bi's in Bi₂Se₃ by over half."], "caution": "Some of these results are doubtful; see the notes after them.", "structure": {"cell": {"a": 4.103, "c": 32.323}, "sites": [["Au", "2a", 0, 0, 0], ["Au", "4e", 0, 0, 0.2037], ["Au", "8g", 0, 0.5, 0.0642], ["Ga", "2b", 0, 0, 0.5], ["Sn", "4e", 0, 0, 0.1208], ["Sb", "4e", 0, 0, 0.2873]], "relaxed_in": "r²SCAN", "starting_structure": "a calculated one from the Alexandria database"}, "values": {"sites": {"Au1": {"Vzz_1e21_V_per_m2": -5.45, "asymmetry": 0.0, "Vzz_axis": "along c", "isotope": "197Au", "quadrupole_coupling_size_MHz": 72.0, "highest_NQR_line_MHz": 36.0}, "Au2": {"Vzz_1e21_V_per_m2": -14.7, "asymmetry": 0.0, "Vzz_axis": "along c (along its bonds to Sb and Sn)", "isotope": "197Au", "quadrupole_coupling_size_MHz": 195, "highest_NQR_line_MHz": 97.3}, "Au3": {"Vzz_1e21_V_per_m2": -6.66, "asymmetry": 0.24, "Vzz_axis": "at right angles to c", "isotope": "197Au", "quadrupole_coupling_size_MHz": 88.0, "highest_NQR_line_MHz": 44.4}, "Ga": {"Vzz_1e21_V_per_m2": 3.43, "asymmetry": 0.0, "isotope": "69Ga", "quadrupole_coupling_size_MHz": 14.2, "highest_NQR_line_MHz": 7.1}, "Sn": {"Vzz_1e21_V_per_m2": -15.9, "asymmetry": 0.0}, "Sb": {"Vzz_1e21_V_per_m2": -7.21, "asymmetry": 0.0, "isotope": "121Sb", "quadrupole_coupling_size_MHz": 94.6, "highest_NQR_line_MHz": 28.4}}}, "ground_state": {"method": "r²SCAN", "program": "dft", "energy_above_hull_meV_per_atom": 89, "magnetic_order": "none"}, "notes_on_the_results": {"notes": ["By Löwdin's projections in the DFT code, Au1's d orbitals hold 9.68 electrons, and dxy + dx²−y² − (dxz + dyz)/2 − dz² is −0.02, with z along the axis of Vzz; Au2's d orbitals hold 9.59 electrons, and dxy + dx²−y² − (dxz + dyz)/2 − dz² is +0.07, with z along the axis of Vzz; Au3's d orbitals hold 9.67 electrons, and dxy + dx²−y² − (dxz + dyz)/2 − dz² is +0.02, with z along the axis of Vzz. These counts move charge from anions to cations, so they compare only between sites with like neighbours, and to about 0.03 electron. A positive imbalance makes Vzz more positive, but uneven p orbitals, which aren't counted, often outweigh it.", "The gradient at Au1, Au2 and Au3 is less sure than the known error says. Those of linear gold(I) were 11 to 38% too small, and those of square-planar gold(III) up to 1.9 mm/s off, most of all where the measured one is near zero.", "At Ga, Sn and Sb, a coarser mesh of k-points may change the gradient by up to a quarter, or by 0.04 × 10²¹ V/m² where it is small."]}, "run_times": {"this_property": ["r²SCAN single point with electric field gradients (12 atoms, 676 k-points): 80 s on 4 vCPUs (Intel Xeon).", "r²SCAN single point with electric field gradients on a coarser k-mesh as a check (12 atoms, 324 k-points): 59 s on 4 vCPUs (Intel Xeon).", "r²SCAN single point (12 atoms, 324 k-points): 58 s on 4 vCPUs (Intel Xeon).", "Together these used 13 vCPU-minutes."]}}